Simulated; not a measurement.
{"formula": "CuAlS2", "space_group": "P-4m2", "property": "refractive index and optical absorption", "method": {"name": "r²SCAN by independent particles, moved to HSE06's gap, without excitons, local fields, phonons or spin–orbit coupling", "program": "dft", "known_error": "In our tests on 54 crystals with direct gaps over 1.2 eV, it missed the refractive index measured below the gap by 3% on average, while Abbe numbers were about a quarter too high, and absorption near the edge was often only half the measured."}, "notes": ["The onsets share the error of HSE06's gap. In our tests on 80 compounds of Cu or Ag, HSE06 missed the measured gap by 0.35 eV on average, and was usually too narrow.", "The remaining notes are on the crystal's structure and ground state.", "r²SCAN puts Cu's and Ag's filled d levels too high, so such a compound's gap is typically 0.6 to 1.1 eV too narrow, and can close."], "structure": {"cell": {"a": 3.709, "c": 5.326}, "sites": [["Cu", "1a", 0, 0, 0], ["Al", "1c", 0.5, 0.5, 0.5], ["S", "2g", 0, 0.5, 0.2529]], "relaxed_in": "r²SCAN", "starting_structure": "a calculated one from the Open Quantum Materials Database"}, "values": {"refractive_index_at_long_wavelengths": 2.37, "electronic_permittivity": 5.61, "refractive_index_at_589_nm": 2.48, "refractive_index_at_589_nm_by_polarisation": {"across c": 2.45, "along c": 2.53}, "birefringence_at_long_wavelengths": 0.064, "birefringence_at_589_nm": 0.075, "abbe_number": 16, "onset_of_direct_absorption_at_1_per_μm_eV": 2.9, "onset_above_band_gap_eV": 0.13, "onset_of_direct_absorption_at_10_per_μm_eV": 4.2, "direct_absorption_at_589_nm_per_μm": 0, "efficiency_of_an_ideal_solar_cell_0.5_μm_thick_by_direct_absorption_percent": 5.3}, "measured": ["Measured on CuAlS2 (chalcopyrite, I-42d): refractive index 2.4."], "ground_state": {"method": "r²SCAN", "program": "dft", "energy_above_hull_meV_per_atom": 13, "magnetic_order": "none"}, "notes_on_the_results": {"notes": ["Every transition is moved up by 0.81 eV, which makes the least direct gap 2.76 eV, as in HSE06. That is also its band gap.", "The transition across r²SCAN's least direct gap, at Γ, is allowed: its Kane energy 2|p|²/m is 1.71 eV, as a mean over polarisations (2.6 across c and 0.00 along c). That is summed over the 2 transitions within about 0.03 eV of the lowest.", "Some polarisation reaches 1 per μm at 2.82 eV, and at 3.39 eV all of them do, a spread of 0.57 eV. By axis, it is first reached at 2.82 eV across c and 3.39 eV along c.", "Up to 10 eV, the mean ε₂, smoothed, has peaks of 7.7 at 5.4 eV and 11 at 7.7 eV.", "Sunlight (AM1.5G) offers 3.4 mA/cm² above the band gap of 2.76 eV, of which a film 500 nm thick on a mirror, with no reflection at its front, absorbs 2.4. With only the radiative loss of a perfect absorber with that gap, a film's efficiency would be 5.3%.", "The remaining notes are on the crystal's structure and ground state.", "The crystal lies 13 meV per atom above another structure of this formula, a measured one (COD 9009930) in space group I-42d."]}, "run_times": {"this_property": ["HSE06 single point with band energies (4 atoms, 108 k-points, bands at 1 k-point): 10 s on 16 vCPUs (AMD EPYC).", "r²SCAN single point with independent-particle optics, 2 runs (4 atoms, 216 k-points): 4 s (1 k-point for the optics, 8 empty bands) and 10 s (16 empty bands) on 4 vCPUs (AMD EPYC).", "Together these used 3.6 vCPU-minutes."]}}